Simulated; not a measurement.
{"formula": "TmZn", "space_group": "Pm-3m", "property": "the elastic constants, and the bulk, shear and Young's moduli", "method": {"name": "small strains, starting from the crystal as relaxed in RPBE", "program": "our DFT code", "run_in": "RPBE", "as_run": ["Our DFT code strained the relaxed crystal, in RPBE."], "in_general": "The cell is strained slightly along each independent direction, its atoms are relaxed, and the elastic constants are read from the stresses, in the ground state's own method and magnetic order. The moduli are Hill's means for a dense polycrystal at 0 K. They say how a perfect crystal gives at first, and nothing of when it yields or breaks. Our DFT code, VASP or ABINIT gives the forces and stresses, and our own scripts fit the constants to them. Outside our DFT code they also relax the atoms, and they correct VASP's stress for its cutoff.", "caveats": ["Our PAW files hold the 4f electrons of Tm in the core, as those of a trivalent ion, so its 4f moments and levels are left out unless a method treats that shell by name."]}, "notes": ["Our DFT code strained the relaxed crystal, in RPBE."], "values": {"bulk_modulus_in_GPa": 60, "shear_modulus_in_GPa": 34, "Young's_modulus_in_GPa": 87}, "structure": {"cell": {"a": 3.565}, "sites": [["Tm", "1a", 0, 0, 0], ["Zn", "1b", 0.5, 0.5, 0.5]], "relaxed_in": "RPBE", "starting_structure": "a measured one from the Crystallography Open Database"}, "notes_on_the_results": {"notes": ["Elastic constants in GPa (atoms relaxed under strains of about 2%): C₁₁ = 90.0, C₁₂ = 44.9, C₄₄ = 45.8.", "A polycrystal, by Hill's mean: bulk modulus 59.9 GPa, shear modulus 34.4 GPa, Young's modulus 86.7 GPa, Poisson's ratio 0.26."]}, "run_times": {"this_calculation": ["Our DFT code, RPBE relaxation in a fixed cell for the elastic constants, 2 runs (2 atoms, 23×23×23 k-mesh, 1 step): 4 to 9 s each on 16 vCPUs."]}}